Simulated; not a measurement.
{"formula": "TiMnFeGe", "space_group": "F-43m", "property": "magnetic ground state among collinear orders", "method": {"name": "r²SCAN", "program": "our DFT code", "known_error": "On metals of V to Ni other than oxides and halides in our tests, it told rightly whether a magnet has a net moment or is an antiferromagnet in 82 of 96, made strong magnets' net moments 14% too large on average, and gave moments to 13 of 22 that have no magnetic order. Its competing phases and elements may have used any of our builds. Put on one zero, their energies agreed within 0.13 meV per atom in nine of ten, but about one magnetic run in fifty ended in another state."}, "notes": ["The moments are spins alone, and a site's is that within a sphere whose radius is about 0.4 of its atom's shortest bond.", "Moments that are too large can reverse the polarisation's sign, as they do in iron.", "r²SCAN puts the magnetic metals Cr, Fe and Co too low in energy beside many of their compounds, so one that has been made can seem unstable, most of all where that element is among its competing phases.", "In our tests r²SCAN made most magnetic metals' net moments too large, a few by over half. A weak moment can be several times too large, and even a large one may not be real."], "caution": "Some of these results are doubtful; see the notes after them.", "structure": {"cell": {"a": 6.023}, "sites": [["Ti", "4a", 0, 0, 0], ["Mn", "4c", 0.25, 0.25, 0.25], ["Fe", "4d", 0.75, 0.75, 0.75], ["Ge", "4b", 0.5, 0.5, 0.5]], "relaxed_in": "r²SCAN", "starting_structure": "a calculated one from the Open Quantum Materials Database"}, "values": {"magnetic_order": "ferrimagnetic", "kind_of_order_is_decided_in_this_method": true, "net_moment_μB_per_formula_unit": 4.73, "magnetisation_T": 1.01, "site_moments_μB": {"Ti": -0.95, "Mn": 3.39, "Fe": 2.57}, "spin_polarisation_at_fermi_level_percent": -22, "list_of_orders": [{"order": "parallel spins on Mn and Fe with Ti opposed", "energy_meV_per_magnetic_atom": 0}, {"order": "spins opposed in 1/4 of the Fe–Mn pairs at 3.01 Å and none of the Mn–Mn pairs at 4.26 Å", "energy_meV_per_magnetic_atom": 70}, {"order": "spins opposed in 1/6 of the Fe–Mn pairs at 3.01 Å and 1/3 of the Mn–Mn pairs at 4.26 Å", "energy_meV_per_magnetic_atom": 79}]}, "ground_state": {"method": "r²SCAN", "program": "our DFT code", "energy_above_hull_meV_per_atom": 184}, "repeats": [{"of": "relaxation and ground state", "report": ["VASP relaxed TiMnFeGe again in r²SCAN, from our DFT code's structure but with its own starting spins, with VASP's own PAW files and energies of the elements. Our DFT code's values are in brackets.", "It has space group F-43m, with a = 6.026 Å (6.023 Å).", "Formation energy: −0.254 eV per atom (−0.252).", "Volume: 13.68 Å³ per atom (13.66).", "Gap: 0.00 eV (0.00).", "Net moment: 4.73 μB per formula unit (4.73).", "Largest site moment: 3.40 μB (3.39).", "Magnetism: ferrimagnetic, with a net moment of 4.73 μB per formula unit (μ₀M = 1.009 T). The moments within atomic spheres, whose radii are about 0.4 of each atom's shortest bond and so grow with it, are Ti −0.96, Mn 3.40, Fe 2.58 μB.", "This is the lowest state found from ten collinear starts. On the structure relaxed from parallel spins, rougher runs with fewer k-points give the states these energies in meV per Mn or Fe atom, by the share of pairs that are opposed: parallel on Mn and Fe with Ti opposed, 0; 1/4 of Fe–Mn at 3.02 Å and none of Mn–Mn at 4.26 Å, +73; 1/6 of Fe–Mn at 3.02 Å and 1/3 of Mn–Mn at 4.26 Å, +82. With each relaxed and with the full k-points, the best other state of short period whose large spins aren't parallel (1/3 of Fe–Mn at 3.02 Å and 2/3 of Mn–Mn at 4.26 Å) lies 127 meV per Mn or Fe atom higher. An order that turns over less often, as with two layers up and two down, or unevenly, as with one spin in four, lies closer to parallel spins, at +62 meV per Mn or Fe atom with the full k-points, but isn't counted as the best other state. At least one more order whose period is longer than the shortest in its direction lies closer too, and isn't counted either. The list leaves out further states, from +88 up."], "run_times": {"this_calculation": ["VASP, r²SCAN single point, 9 runs (spin-polarised, light settings): from 80 s (4 atoms, 5×5×5 k-mesh) to 25 min (8 atoms, 432 k-points) on 4 vCPUs, summing to 98 min.", "VASP, r²SCAN single point, 5 runs (spin-polarised): from 12 min (8 atoms, 490 k-points) to 18 min (16 atoms, 200 k-points) on 16 vCPUs, summing to 74 min.", "The learned potential PET-OMat, finite-difference Hessian to precondition DFT's relaxation, 6 runs: from 8 s (8 atoms) to 10 s (4 atoms) on 4 vCPUs (AMD EPYC), summing to 52 s.", "VASP, r²SCAN relaxation (4 atoms, 7×7×7 k-mesh, spin-polarised, 5 steps): 12 min on 4 vCPUs (AMD EPYC).", "VASP, r²SCAN relaxation, 5 runs (spin-polarised): from 3.8 min (4 atoms, 2,000 k-points, 2 steps) to 2.6 h (8 atoms, 196 k-points, 12 steps) on 16 vCPUs, summing to 5.2 h.", "VASP, r²SCAN single point with band energies (4 atoms, 2,000 k-points, bands at 117 k-points, spin-polarised): 3.2 min on 16 vCPUs (Intel Xeon).", "Together these used 112 vCPU-hours."]}}], "notes_on_the_results": {"notes": ["By their coarse meshes of k-points, the list's energies can be several meV off.", "The polarisation is averaged over about 0.1 eV, and is negative since it favours the minority spin.", "This is the lowest state found from ten collinear starts. The list's distances and energies, per Mn or Fe atom, are from rougher runs with fewer k-points, on the structure relaxed from parallel spins. With the two compared states relaxed and with the full k-points, the best other state of short period whose large spins aren't parallel (spins opposed in 1/3 of the Fe–Mn pairs at 3.01 Å and 2/3 of Mn–Mn at 4.26 Å) lies 125 meV per Mn or Fe atom higher. An order that turns over less often, as with two layers up and two down, or unevenly, as with one spin in four, lies closer to parallel spins, at +61 meV per Mn or Fe atom with the full k-points, but isn't counted as the best other state. At least one more order whose period is longer than the shortest in its direction lies closer too, and isn't counted either. The list leaves out further states, from +85 up."]}}